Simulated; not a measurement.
{"formula": "CsCu2PtCl8", "space_group": "R-3", "property": "electric field gradients and quadrupole couplings", "method": {"name": "r²SCAN+U+rVV10 (U = 3 eV on Cu)", "program": "dft", "known_error": "In our tests on 74 crystals, none a known magnet or with a U, 83 quadrupole couplings lay typically 10% from the measured ones, but small ones can be far off, and in four salts with nearly degenerate d orbitals Fe's Mössbauer splittings were mostly 1.6 to 3 times too large."}, "notes": ["The gradients are for atoms at rest. Vzz is the tensor's principal value of largest size. A coupling is the size of eQVzz/h, for the isotope's tabulated quadrupole moment Q (Stone, IAEA, INDC(NDS)-0833, 2021). A site's number counts its element's sites in the structure's order.", "Spin–orbit coupling is left out, which can move the gradients at and beside Pt. In our tests it moved some heavy elements' by next to nothing, and Bi's in Bi₂Se₃ by over half.", "The gradients are those of the magnetic state, whose order, uneven filling of the orbitals or slight distortion can give a site a gradient or an asymmetry that the structure's symmetry forbids. Where it makes a site's atoms differ, the largest is given. An NQR line leaves out the hyperfine field of that order, which would split it.", "The remaining notes are on the crystal's structure and ground state.", "r²SCAN+U+rVV10 can choose the wrong magnetic order, or give one to a crystal that really has none."], "caution": "The crystal's structure or ground state is in some doubt; see the notes after the results.", "values": {"sites": {"Cs": {"Vzz_1e21_V_per_m2": 8.86, "asymmetry": 0.0, "isotope": "133Cs", "quadrupole_coupling_size_MHz": 0.735, "highest_NQR_line_MHz": 0.157}, "Cu": {"Vzz_1e21_V_per_m2": 8.88, "asymmetry": 0.0, "Vzz_axis": "along c (towards a neighbouring Cl)", "isotope": "63Cu", "quadrupole_coupling_size_MHz": 47.2, "highest_NQR_line_MHz": 23.6}, "Pt": {"Vzz_1e21_V_per_m2": null}, "Cl1": {"Vzz_1e21_V_per_m2": 17.6, "asymmetry": 0.0, "isotope": "35Cl", "quadrupole_coupling_size_MHz": 34.8, "highest_NQR_line_MHz": 17.4}, "Cl2": {"Vzz_1e21_V_per_m2": 25.7, "asymmetry": 0.44, "isotope": "35Cl", "quadrupole_coupling_size_MHz": 50.7, "highest_NQR_line_MHz": 26.1}}}, "structure": {"cell": {"a": 6.174, "c": 26.732}, "sites": [["Cs", "3a", 0, 0, 0], ["Cu", "6c", 0, 0, 0.2358], ["Pt", "3b", 0, 0, 0.5], ["Cl", "6c", 0, 0, 0.3177], ["Cl", "18f", 0.0245, 0.3207, 0.5507]], "relaxed_in": "r²SCAN+U+rVV10 (U = 3 eV on Cu)", "starting_structure": "a calculated one from the Alexandria database"}, "ground_state": {"method": "r²SCAN+U+rVV10", "program": "dft", "energy_above_hull_meV_per_atom": 92, "magnetic_order": "ferromagnetic", "kind_of_order_is_decided_in_this_method": false}, "notes_on_the_results": {"notes": ["In 10²¹ V/m², Vzz comes out as −1.83 (asymmetry 0.00) at Pt. That isn't given as a value, since it's what is left of large parts that cancel, on which our codes have disagreed.", "By Löwdin's projections, Cu's d orbitals hold 9.62 electrons, and dxy + dx²−y² − (dxz + dyz)/2 − dz² is +0.26, with z along the axis of Vzz. These counts move charge from anions to cations, so they compare only between sites with like neighbours, and to about 0.03 electron. A positive imbalance makes Vzz more positive, but uneven p orbitals, which aren't counted, often outweigh it.", "At Cs, Cl1 and Cl2, a coarser mesh of k-points may change the gradient by up to a quarter, or by 0.04 × 10²¹ V/m² where it is small.", "The remaining notes are on the crystal's structure and ground state.", "The magnetic order is undecided, since the lowest states are too close to rank with confidence.", "The Cu ions lie on a symmetry axis and, by a rough count from the net moment, may have their d level partly filled. Uniform strains that split it led to no clearly lower state, but no run started from a Jahn–Teller distortion that alternates from ion to ion. So r²SCAN+U+rVV10 could have missed a gap that needs such a distortion, or an order of the orbitals or charges.", "The electrons with a U may settle in several states, and this is the lowest that a search found in this cell.", "The ground state's Fermi level lies about 0.1 eV below a gap of about 0.9 eV, with 1 hole between them for every 12 atoms.", "The crystal comes out as a metal with its U, which suits insulators: a U favours moments, and an order of charges or orbitals that would open a gap can be missed."]}, "run_times": {"this_property": ["r²SCAN+U+rVV10 single point with electric field gradients, 2 runs (12 atoms, spin-polarised): 47 s (320 k-points) and 68 s (648 k-points) on 16 vCPUs (Intel Xeon).", "r²SCAN+U+rVV10 single point (12 atoms, 384 k-points, spin-polarised): 54 s on 16 vCPUs (AMD EPYC).", "Together these used 45 vCPU-minutes."]}}